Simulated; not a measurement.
{"formula": "NaTl4In3Br8", "space_group": "R-3m", "property": "electric field gradients and quadrupole couplings", "method": {"name": "r²SCAN+rVV10", "program": "dft", "known_error": "In our tests on 74 crystals, 83 quadrupole couplings of various elements lay typically 10% from the measured ones, and within 25% four times in five, though small ones can be far off."}, "notes": ["The gradients are for atoms at rest. Vzz is the tensor's principal value of largest size. A coupling is the size of eQVzz/h, for the isotope's tabulated quadrupole moment Q (Stone, IAEA, INDC(NDS)-0833, 2021). A site's number counts its element's sites in the structure's order.", "Spin–orbit coupling is left out, which can move the gradients at and beside Tl and In. In our tests it moved some heavy elements' by next to nothing, and Bi's in Bi₂Se₃ by over half.", "We haven't compared a gradient at Tl1 and Tl2 with measurement, so the known error doesn't cover it.", "The remaining notes are on the crystal's structure and ground state.", "Without spin–orbit coupling, the gap in r²SCAN+rVV10 of a halide of Tl or Pb is typically about 10% too narrow.", "With spin–orbit coupling a gap in r²SCAN+rVV10 is usually too narrow, so it needn't be nearer the real one than the gap without."], "caution": "Some of these results are doubtful; see the notes after them.", "values": {"sites": {"Na": {"Vzz_1e21_V_per_m2": 0.031, "asymmetry": 0.0, "isotope": "23Na", "quadrupole_coupling_size_MHz": 0.077, "highest_NQR_line_MHz": 0.039}, "Tl1": {"Vzz_1e21_V_per_m2": -0.006, "asymmetry": 0.0}, "Tl2": {"Vzz_1e21_V_per_m2": -1.94, "asymmetry": 0.91}, "In": {"Vzz_1e21_V_per_m2": 0.75, "asymmetry": 0.95, "isotope": "115In", "quadrupole_coupling_size_MHz": 14.1, "highest_NQR_line_MHz": 2.17}, "Br1": {"Vzz_1e21_V_per_m2": -0.117, "asymmetry": 0.0, "Vzz_axis": "along c", "isotope": "79Br", "quadrupole_coupling_size_MHz": 0.877, "highest_NQR_line_MHz": 0.438}, "Br2": {"Vzz_1e21_V_per_m2": -0.3, "asymmetry": 0.14, "Vzz_axis": "at 24° to its shortest bond (to Na)", "isotope": "79Br", "quadrupole_coupling_size_MHz": 2.22, "highest_NQR_line_MHz": 1.11}}}, "structure": {"cell": {"a": 9.23, "c": 22.459}, "sites": [["Na", "3a", 0, 0, 0], ["Tl", "3b", 0, 0, 0.5], ["Tl", "9d", 0.5, 0, 0.5], ["In", "9e", 0.5, 0, 0], ["Br", "6c", 0, 0, 0.251], ["Br", "18h", 0.1589, 0.8411, 0.0786]], "relaxed_in": "r²SCAN+rVV10", "starting_structure": "a calculated one from the Alexandria database"}, "ground_state": {"method": "r²SCAN+rVV10", "program": "dft", "energy_above_hull_meV_per_atom": 56, "magnetic_order": "none"}, "notes_on_the_results": {"notes": ["By Löwdin's projections, Br1's p orbital along the axis of Vzz holds 1.78 electrons, and the two across it 1.78 each on average; Br2's p orbital along the axis of Vzz holds 1.83 electrons, and the two across it 1.79 each on average. These counts move charge from anions to cations, so they compare only between sites with like neighbours, and to about 0.03 electron. In our tests an imbalance of under 0.2 electron followed the gradient poorly.", "Where the asymmetry is near 1, Vzz's sign and axis say little."]}, "run_times": {"this_property": ["r²SCAN+rVV10 single point with electric field gradients (16 atoms, 4×4×4 k-mesh): 32 s on 4 vCPUs (Intel Xeon).", "r²SCAN+rVV10 single point (16 atoms, 4×4×4 k-mesh): 66 s on 4 vCPUs (Intel Xeon).", "Together these used 6.5 vCPU-minutes."]}}